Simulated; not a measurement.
{"formula": "Ba2MoO5", "space_group": "Pna2_1", "property": "dielectric response", "method": {"name": "r²SCAN perturbation theory, at 0 K", "program": "dft", "known_error": "In our tests against measurements, in r²SCAN, electronic permittivities under 5, in transition metals' compounds, were typically 10% off (4 crystals), and static ones from 20 to 40 were 16% off (20, mostly measured at room temperature)."}, "notes": ["The indices and the reflectance, at normal incidence, hold well below the gap and above the vibrations, and the polarisability is by Clausius and Mossotti's relation. A single permittivity is a mean over directions, and the single index and the reflectance follow from the mean electronic permittivity. The principal indices are listed lowest first, and the birefringence is their spread.", "Tensors have x along a and y in the plane of a and b, and a Born tensor is that of the atom at its site's listed position, with a row for each direction of the field. An element's sites are numbered in the structure's order.", "The listed frequencies are harmonic, at Γ and transverse, with each degenerate set given once. Stability away from Γ wasn't calculated.", "The static permittivity is for a cell that keeps its shape, so it leaves out any part from a piezoelectric strain.", "The remaining notes are on the crystal's structure and ground state.", "In a wide-gap oxide of Ti, V, Nb, Ta, Mo or W, the gap in r²SCAN is typically 0 to 15% below the measured edge of absorption, by our tests."], "caution": "Some of these results are doubtful; see the notes after them.", "structure": {"cell": {"a": 7.474, "b": 11.373, "c": 5.825}, "sites": [["Ba", "4a", 0.0228, 0.2123, 0.0045], ["Ba", "4a", 0.1898, 0.4158, 0.5], ["Mo", "4a", 0.1894, 0.0692, 0.5054], ["O", "4a", 0.0138, 0.0029, 0.7158], ["O", "4a", 0.0354, 0.1958, 0.4754], ["O", "4a", 0.1638, 0.6192, 0.2282], ["O", "4a", 0.182, 0.6138, 0.7467], ["O", "4a", 0.2249, 0.4101, 0.9716]], "relaxed_in": "r²SCAN", "starting_structure": "a guess, made by putting other elements into another crystal's structure, and relaxing or resizing it with learned potentials"}, "values": {"static_permittivity": 21.8, "electronic_permittivity": 4.29, "ionic_permittivity": 17.5, "refractive_index": 2.07, "principal_refractive_indices": [2.029, 2.078, 2.103], "birefringence": 0.074, "reflectance_below_the_gap": 0.122, "electronic_polarisability_Å3_per_formula_unit": 15.5, "static_permittivity_tensor": [[19.3, 0, 0], [0, 16.4, 0], [0, 0, 29.6]], "electronic_permittivity_tensor": [[4.12, 0, 0], [0, 4.32, 0], [0, 0, 4.42]], "born_charges_e": [{"site": "Ba1", "mean": 2.99, "tensor": [[2.43, 0.07, -0.02], [0.2, 3.5, -0.18], [0.07, 0.17, 3.04]]}, {"site": "Ba2", "mean": 2.79, "tensor": [[3.0, 0.42, 0.08], [0.4, 2.58, 0.07], [-0.17, 0.04, 2.77]]}, {"site": "Mo", "mean": 6.04, "tensor": [[5.71, -0.01, -0.56], [-0.24, 5.81, -0.37], [-0.49, -0.37, 6.61]]}, {"site": "O1", "mean": -2.48, "tensor": [[-2.59, -0.67, 1.11], [-0.63, -1.85, 0.51], [1.38, 0.67, -3.01]]}, {"site": "O2", "mean": -2.25, "tensor": [[-2.08, 0.68, -0.11], [0.95, -3.04, 0.25], [-0.14, 0.22, -1.63]]}, {"site": "O3", "mean": -2.16, "tensor": [[-2.28, 0.59, 1.01], [0.58, -1.54, -0.59], [1.0, -0.54, -2.65]]}, {"site": "O4", "mean": -2.43, "tensor": [[-2.17, 0.41, -0.99], [0.41, -1.84, 0.56], [-0.91, 0.47, -3.27]]}, {"site": "O5", "mean": -2.5, "tensor": [[-2.01, -0.95, -0.12], [-0.63, -3.62, -0.1], [-0.12, -0.16, -1.87]]}], "infrared_active_frequencies_cm-1": [51, 56, 69, 69, 72, 78, 84, 89, 94, 97, 100, 103, 103, 109, 113, 115, 119, 127, 128, 138, 141, 142, 148, 153, 156, 165, 168, 170, 180, 185, 227, 233, 236, 261, 265, 266, 272, 289, 326, 327, 331, 343, 345, 362, 366, 378, 382, 395, 399, 413, 429, 451, 457, 459, 522, 528, 532, 564, 576, 620, 625, 640, 684, 701, 716, 727, 814, 817, 823], "permittivity_that_each_adds": [0.09, 0.09, 0.33, 0.88, 0.02, 0.03, 0.11, 0.16, 0.08, 0.09, 0.25, 0.06, 0.36, 0.75, 0.15, 0.11, 1.9, 0.38, 4.56, 0.25, 0.05, 0.21, 0.07, 1.75, 0.05, 0.01, 0.12, 0.04, 0.06, 0.0, 0.04, 0.03, 0.03, 0.1, 0.04, 0.03, 1.13, 0.02, 0.04, 0.0, 0.34, 0.02, 0.18, 0.32, 0.18, 0.32, 0.02, 0.04, 0.0, 0.01, 0.0, 0.0, 0.0, 0.05, 0.12, 0.05, 0.17, 0.21, 0.46, 0.1, 0.14, 0.04, 0.04, 0.13, 0.05, 0.0, 0.01, 0.01, 0.01], "other_optical_frequencies_cm-1": [38, 61, 77, 88, 111, 119, 120, 137, 142, 158, 179, 235, 265, 277, 283, 335, 399, 401, 457, 533, 558, 646, 729, 820], "highest_polar_longitudinal_frequency_cm-1": 833}, "ground_state": {"method": "r²SCAN", "program": "dft", "energy_above_hull_meV_per_atom": 0, "magnetic_order": "none"}, "notes_on_the_results": {"notes": ["The k-mesh may be coarse for the vibrations. It wasn't refined further, since a small error in their forces would change the static permittivity by under 4%.", "Of the 17.5 that the ions add to the mean permittivity, 4.56 comes from the vibration at 128 cm⁻¹ (kinetic energy 48% O, 34% Ba and 18% Mo), 1.90 from that at 119 cm⁻¹ (48% Ba, 26% O and 26% Mo) and 1.75 from that at 153 cm⁻¹ (42% Ba, 35% O and 23% Mo). The lowest vibration that adds 0.1 or more is at 69 cm⁻¹ (94% Ba), and adds 0.33. The polar vibrations' mean frequency, weighted by what each adds and taken over inverse squares, is 127 cm⁻¹.", "The lowest optical vibration's kinetic energy is 65% Ba, 21% O and 14% Mo, and the highest one's 95% O."]}, "run_times": {"this_property": ["r²SCAN DFPT Γ-point phonons, permittivity and Born charges with their ground state (32 atoms, 16 k-points, further k-points of its own for the field's response): 2.2 min on 16 vCPUs (AMD EPYC)."]}}